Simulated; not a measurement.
{"formula": "Ba2Zn4Sn3Ge", "space_group": "P-4m2", "property": "Mössbauer parameters", "of": {"nucleus": "119Sn"}, "method": {"name": "r²SCAN", "program": "dft", "known_error": "In our tests its isomer shifts missed 27 measured ones by 0.12 mm/s on average, and its splittings were typically a quarter off, and too large for tin(II)."}, "notes": ["The parameters are for atoms at rest. Velocities are for the γ ray of 23.87 keV. The splitting has the sign of eQVzz, for the excited level's tabulated quadrupole moment Q of −132 mb (Stone, IAEA, INDC(NDS)-0833, 2021). A site's number counts its element's sites in the structure's order.", "The isomer shift is against CaSnO₃ or SnO₂, from the density at the nucleus by a straight line that is fitted to the measured shifts of 27 sites. How well it ranks similar crystals hasn't been tested.", "Spin–orbit coupling is left out, which can move the gradients at and beside Sn. In our tests it moved some heavy elements' by next to nothing, and Bi's in Bi₂Se₃ by over half."], "structure": {"cell": {"a": 4.698, "c": 11.174}, "sites": [["Ba", "2g", 0, 0.5, 0.2495], ["Zn", "1a", 0, 0, 0], ["Zn", "1b", 0.5, 0.5, 0], ["Zn", "2g", 0, 0.5, 0.6266], ["Sn", "1c", 0.5, 0.5, 0.5], ["Sn", "2g", 0, 0.5, 0.8687], ["Ge", "1d", 0, 0, 0.5]], "relaxed_in": "r²SCAN", "starting_structure": "a calculated one from the Alexandria database"}, "values": {"sites": {"Sn1": {"isomer_shift_mm_per_s": 2.19, "quadrupole_splitting_mm_per_s": 1.67, "Vzz_1e21_V_per_m2": -20.2, "asymmetry": 0, "Vzz_axis": "along c"}, "Sn2": {"isomer_shift_mm_per_s": 1.85, "quadrupole_splitting_mm_per_s": -0.04, "Vzz_1e21_V_per_m2": 0.49, "asymmetry": 0.45, "Vzz_axis": "along c (towards a neighbouring Zn)"}}, "mean_isomer_shift_mm_per_s": 1.96}, "ground_state": {"method": "r²SCAN", "program": "dft", "energy_above_hull_meV_per_atom": 18, "magnetic_order": "none"}, "notes_on_the_results": {"notes": ["At Sn2, a coarser mesh of k-points changes the quadrupole splitting by 0.01 mm/s.", "By Löwdin's projections, Sn1's valence shell holds 1.58 s and 3.10 p electrons, of which the p orbital along the axis of Vzz holds 1.22 electrons, and the two across it 0.94 each on average; Sn2's valence shell holds 1.53 s and 3.62 p electrons, of which the p orbital along the axis of Vzz holds 1.23 electrons, and the two across it 1.19 each on average. These counts move charge from anions to cations, so they compare only between sites with like neighbours, and to about 0.03 electron. In our tests such counts followed large changes of a gradient, but not always those of about 10%. In a few test crystals an s electron was worth about +3.6 mm/s of shift, and a p electron −0.4."]}, "run_times": {"this_property": ["r²SCAN single point with electric field gradients, 2 runs (10 atoms): 24 s (768 k-points) and 33 s (1,620 k-points) on 16 vCPUs (AMD EPYC).", "r²SCAN single point (10 atoms, 384 k-points): 42 s on 4 vCPUs (AMD EPYC).", "Together these used 18 vCPU-minutes."]}}